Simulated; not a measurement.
{"material": "amorphous SiO₂/largely crystalline HfO₂ with an oxide layer of 75% Nb and 25% Mg", "family": "dipole layers between amorphous silica and largely crystalline hafnia", "design": {"dopant": "Mg", "codopant": "Nb", "share": 75}, "added_cations_1e14_per_cm2": {"Mg": 1.81, "Nb": 5.44}, "method": "Learned potentials made this structure. NEP89 quenched the two films, and PET-MAD relaxed them, and then, with every mass set to 25 u, melted the middle of the stack at 5000 K, held it at 3200 K for 4.5 ps, cooled it to 1400 K in 9 ps and then to 100 K, and relaxed it. r²SCAN at 500 eV (PAW, Γ point, dipole correction) then relaxed it for up to 12 steps, towards 0.12 eV/Å. Atoms tagged 0 stayed where the potentials put them, and those tagged 2 moved as one body. The undoped stacks' and crystalline oxides' values were calculated beforehand in the DFT code, with the same PAW files. A threshold shift is the vacuum step of a blank, which is the same stack with a layer of HfO₂, less this stack's.", "check_against_measurements": "This method missed its check: for six elements, differences between mean shifts were 0.32 V off, where 0.25 was allowed and predicting no change gives 0.44. That supports a large change's direction, and not its size. The other quantities are unchecked. No measured shift was compared for Nb.", "limits": "There is no silicon channel, gate metal or fixed charge, and the layer was put at the interface by hand. The potentials have no explicit long-range electrostatics. PET-MAD's energies favour large dipoles more than r²SCAN's do, so it probably exaggerates differences between layers. The slab's free faces can set its gap. The melt's height is fixed by an assumed volume for each oxide, which the added thickness mostly repeats.", "note": "This is one small glass. Its step scatters from glass to glass by 0.6 to 1.2 V, depending on the layer, so only the mean of many is a prediction. A state's shares are as the DFT code divides it among the atoms, and another division would give other shares.", "zero_of_the_shifts": "The blank only adds HfO₂ to HfO₂, which should shift nothing, yet its vacuum step lies 0.26 ± 0.05 V from that of the stack with no layer, for an unknown cause. So the zero of these shifts is unsure by about that much, and those from the blank were mostly more negative than the measured ones. This layer's mean shift is negative from the blank and positive from the stack with no layer, so the calculation doesn't show which way it moves a threshold.", "threshold_shift_of_all_cells_V": {"mean": -0.23, "standard_error": 0.07, "cells": 128, "mean_from_the_stack_with_no_layer": 0.035}, "r2SCAN": {"vacuum_step_hafnia_less_silica_eV": -0.456, "slab_gap_eV": 3.243, "highest_filled_state_shares": {"O": 0.94, "Si": 0.0, "Hf": 0.06, "Nb": 0.0, "Mg": 0.0}, "lowest_empty_state_shares": {"O": 0.32, "Si": 0.01, "Hf": 0.03, "Nb": 0.64, "Mg": 0.01}, "threshold_shift_V": -1.005, "largest_force_left_eV_per_angstrom": 0.12, "dopants": {"Mg": {"effective_coordination_number": 3.92, "oxygen_bond_angstrom": 1.973, "share_of_its_oxygens_on_Si": 0.5, "share_of_its_oxygens_on_Hf": 0.62}, "Nb": {"effective_coordination_number": 5.0, "oxygen_bond_angstrom": 1.93, "share_of_its_oxygens_on_Si": 0.16, "share_of_its_oxygens_on_Hf": 0.6}}, "Si_O_Si_bridges": 44, "oxygens_on_one_Si": 8, "O_O_bonds": 0}, "structure_from_the_learned_potentials": {"cell_angstrom": [10.5, 10.5, 29.0], "elements": "O Si O O O O O O O O O O O Si Si Si O O Si Si O O O O Si Si O Si Si O Si O Si O O O O Si O Si Si O O O Si O O O O O Si O O O O O O O Si O Si O Si O O Si Si Si Si O O O Hf O O Hf Hf O O O O O O O O O O O O Hf O O O Hf O Hf O O O O O O Hf O Hf O O Hf Hf Hf O O Hf O O O Hf Hf O O O O Hf O Hf Hf O Hf O Hf O Hf O O Hf Hf O O O Hf O O O Hf O O Nb Mg O O Nb O O Nb Nb Mg O O Nb O O O O O O Nb O O O", "tags": "0110011100010000110011011111000110010011100000101001011000011110001100111112112222211121222111121121222111221121222211221121212211222112221112121111111111111111111111111", "positions_angstrom": [[9.02, 7.674, 5.895], [9.276, 7.833, 11.919], [3.38, 7.605, 10.455], [6.569, 7.898, 8.505], [5.704, 0.952, 7.546], [2.708, 9.306, 13.408], [5.526, 8.664, 11.549], [2.802, 1.574, 9.617], [7.184, 9.766, 5.957], [5.627, 4.313, 5.329], [6.888, 3.154, 7.213], [2.867, 4.553, 13.32], [9.786, 10.264, 5.854], [10.114, 6.482, 6.233], [3.222, 9.884, 6.175], [6.782, 3.162, 5.585], [0.044, 8.719, 12.505], [1.724, 6.938, 13.365], [4.653, 4.762, 6.594], [9.652, 3.538, 5.869], [5.635, 6.273, 10.262], [9.721, 6.255, 11.899], [3.261, 10.345, 7.727], [5.409, 2.516, 9.622], [4.746, 7.269, 11.235], [2.066, 7.866, 9.567], [1.83, 9.492, 9.611], [1.299, 8.506, 13.542], [9.175, 4.836, 8.491], [6.327, 1.685, 5.094], [5.993, 0.391, 6.022], [6.916, 10.113, 9.842], [7.856, 8.334, 14.549], [0.166, 2.249, 5.728], [3.303, 5.57, 6.17], [4.342, 2.836, 16.916], [5.41, 5.811, 7.56], [2.508, 6.942, 6.587], [4.693, 0.587, 11.239], [4.144, 1.933, 10.457], [7.743, 8.851, 9.215], [2.224, 7.022, 8.179], [3.272, 8.268, 6.094], [9.987, 6.098, 7.825], [8.67, 9.215, 6.385], [1.891, 0.118, 5.553], [8.633, 8.235, 10.452], [4.352, 3.371, 7.431], [6.962, 0.301, 12.436], [10.084, 5.055, 5.422], [0.534, 0.724, 6.257], [9.926, 4.623, 9.892], [1.067, 7.062, 5.875], [1.047, 2.834, 12.581], [8.063, 8.054, 12.97], [8.748, 9.251, 8.007], [8.274, 3.358, 5.013], [9.363, 3.619, 7.452], [5.638, 2.512, 8.019], [3.569, 2.966, 11.53], [6.151, 10.145, 11.273], [3.232, 6.032, 15.24], [0.269, 5.704, 10.775], [4.597, 10.316, 5.454], [0.81, 0.624, 7.886], [6.348, 6.304, 8.76], [2.26, 3.777, 12.071], [3.111, 6.114, 13.624], [2.168, 0.381, 8.776], [7.698, 5.417, 8.755], [8.342, 9.802, 15.054], [8.861, 7.359, 15.356], [5.527, 6.16, 19.955], [9.694, 3.019, 15.105], [7.259, 8.73, 20.361], [2.047, 0.761, 23.554], [2.815, 10.0, 15.555], [0.095, 3.485, 20.287], [3.796, 7.16, 23.986], [3.796, 9.967, 23.926], [7.295, 9.969, 23.934], [7.298, 1.91, 23.985], [3.797, 4.718, 23.932], [5.255, 7.83, 18.757], [2.257, 4.26, 17.897], [3.834, 3.409, 20.394], [9.037, 4.764, 21.978], [0.713, 5.974, 19.912], [9.045, 7.485, 22.17], [9.046, 0.763, 23.556], [5.545, 10.012, 21.973], [1.938, 6.858, 17.59], [9.412, 9.293, 17.791], [9.02, 2.116, 19.268], [7.105, 1.838, 15.238], [2.047, 6.012, 23.559], [5.487, 4.728, 18.724], [3.65, 8.995, 20.365], [9.036, 10.013, 21.972], [1.742, 3.369, 15.704], [7.294, 4.72, 23.94], [5.546, 4.764, 21.977], [5.548, 0.762, 23.558], [2.536, 1.22, 14.148], [2.086, 4.36, 19.905], [4.907, 1.025, 19.368], [3.796, 1.908, 23.984], [0.297, 3.348, 22.458], [9.221, 5.243, 19.843], [1.827, 0.126, 19.877], [2.044, 4.76, 21.976], [0.435, 8.71, 20.376], [3.798, 8.598, 22.455], [2.047, 2.233, 22.167], [5.547, 7.485, 22.173], [2.044, 10.008, 21.971], [2.0, 7.562, 19.468], [5.556, 9.724, 19.735], [0.294, 9.967, 23.924], [0.297, 7.16, 23.984], [6.823, 2.347, 17.734], [0.922, 8.966, 15.109], [0.297, 8.597, 22.454], [7.48, 3.205, 20.319], [7.297, 3.353, 22.461], [9.993, 10.227, 16.225], [7.298, 7.161, 23.987], [3.797, 3.349, 22.458], [7.448, 6.024, 20.258], [5.695, 2.891, 19.389], [0.298, 1.908, 23.983], [9.045, 6.014, 23.561], [5.549, 2.235, 22.172], [6.092, 9.902, 17.49], [9.049, 9.518, 19.723], [5.548, 6.013, 23.562], [9.047, 2.237, 22.17], [0.295, 4.718, 23.929], [2.085, 1.965, 18.968], [5.506, 1.178, 16.516], [3.555, 0.579, 17.09], [2.046, 7.482, 22.169], [10.12, 0.781, 14.116], [7.296, 8.602, 22.458], [1.631, 4.878, 11.082], [10.391, 0.69, 19.832], [1.81, 5.462, 16.426], [8.094, 0.817, 13.835], [6.321, 8.189, 14.994], [1.246, 0.881, 16.264], [5.596, 8.196, 16.804], [0.771, 7.132, 10.19], [7.79, 0.582, 19.581], [8.278, 2.934, 16.307], [8.627, 6.115, 16.76], [3.975, 0.298, 13.125], [7.708, 4.652, 15.892], [4.341, 6.613, 12.676], [0.876, 2.116, 14.346], [3.345, 6.108, 19.981], [0.038, 5.561, 16.082], [6.874, 6.773, 17.086], [8.963, 4.026, 18.149], [1.921, 9.406, 18.428], [4.754, 0.187, 14.903], [2.564, 2.289, 17.161], [3.848, 8.39, 16.27], [9.251, 6.678, 18.396], [9.338, 1.486, 17.281]]}, "structure_after_r2SCAN": {"cell_angstrom": [10.5, 10.5, 29.0], "elements": "O Si O O O O O O O O O O O Si Si Si O O Si Si O O O O Si Si O Si Si O Si O Si O O O O Si O Si Si O O O Si O O O O O Si O O O O O O O Si O Si O Si O O Si Si Si Si O O O Hf O O Hf Hf O O O O O O O O O O O O Hf O O O Hf O Hf O O O O O O Hf O Hf O O Hf Hf Hf O O Hf O O O Hf Hf O O O O Hf O Hf Hf O Hf O Hf O Hf O O Hf Hf O O O Hf O O O Hf O O Nb Mg O O Nb O O Nb Nb Mg O O Nb O O O O O O Nb O O O", "tags": "0110011100010000110011011111000110010011100000101001011000011110001100111112112222211121222111121121222111221121222211221121212211222112221112121111111111111111111111111", "positions_angstrom": [[9.02, 7.674, 5.895], [9.288, 7.782, 11.909], [3.384, 7.585, 10.459], [6.569, 7.898, 8.505], [5.704, 0.952, 7.546], [2.744, 9.194, 13.335], [5.538, 8.64, 11.52], [2.812, 1.579, 9.589], [7.184, 9.766, 5.957], [5.627, 4.313, 5.329], [6.888, 3.154, 7.213], [2.947, 4.497, 13.31], [9.786, 10.264, 5.854], [10.114, 6.482, 6.233], [3.222, 9.884, 6.175], [6.782, 3.162, 5.585], [0.085, 8.627, 12.468], [1.765, 6.836, 13.362], [4.653, 4.762, 6.594], [9.652, 3.538, 5.869], [5.634, 6.254, 10.249], [9.711, 6.196, 11.89], [3.261, 10.345, 7.727], [5.407, 2.522, 9.619], [4.752, 7.244, 11.235], [2.07, 7.851, 9.579], [1.833, 9.479, 9.599], [1.335, 8.406, 13.507], [9.175, 4.836, 8.491], [6.327, 1.685, 5.094], [5.993, 0.391, 6.022], [6.954, 10.106, 9.846], [7.893, 8.253, 14.547], [0.166, 2.249, 5.728], [3.303, 5.57, 6.17], [4.4, 2.648, 16.862], [5.41, 5.811, 7.56], [2.508, 6.942, 6.587], [4.703, 0.549, 11.186], [4.15, 1.912, 10.452], [7.757, 8.832, 9.222], [2.224, 7.022, 8.179], [3.272, 8.268, 6.094], [9.987, 6.098, 7.825], [8.67, 9.215, 6.385], [1.891, 0.118, 5.553], [8.645, 8.182, 10.435], [4.352, 3.371, 7.431], [6.938, 0.28, 12.448], [10.084, 5.055, 5.422], [0.534, 0.724, 6.257], [9.944, 4.6, 9.873], [1.067, 7.062, 5.875], [1.037, 2.834, 12.644], [8.078, 8.041, 12.949], [8.748, 9.251, 8.007], [8.274, 3.358, 5.013], [9.363, 3.619, 7.452], [5.638, 2.512, 8.019], [3.549, 2.903, 11.54], [6.164, 10.122, 11.264], [3.338, 5.932, 15.241], [0.285, 5.662, 10.786], [4.597, 10.316, 5.454], [0.81, 0.624, 7.886], [6.348, 6.304, 8.76], [2.259, 3.733, 12.105], [3.172, 6.052, 13.636], [2.168, 0.381, 8.776], [7.698, 5.417, 8.755], [8.359, 9.722, 15.078], [8.97, 7.284, 15.264], [5.661, 5.864, 19.975], [9.804, 2.742, 15.344], [7.378, 8.343, 20.377], [2.173, 0.402, 23.586], [2.865, 9.871, 15.507], [0.225, 3.144, 20.35], [3.922, 6.801, 24.018], [3.922, 9.608, 23.959], [7.421, 9.61, 23.966], [7.424, 1.551, 24.017], [3.922, 4.359, 23.964], [5.356, 7.533, 18.716], [2.341, 4.032, 17.915], [3.927, 3.066, 20.433], [9.162, 4.405, 22.01], [0.85, 5.648, 19.944], [9.171, 7.127, 22.202], [9.171, 0.405, 23.589], [5.671, 9.653, 22.005], [2.108, 6.604, 17.645], [9.553, 8.97, 17.777], [9.132, 1.729, 19.42], [7.168, 1.738, 15.31], [2.172, 5.653, 23.591], [5.608, 4.388, 18.804], [3.803, 8.627, 20.407], [9.161, 9.654, 22.004], [1.856, 3.246, 15.687], [7.42, 4.361, 23.972], [5.671, 4.405, 22.009], [5.673, 0.404, 23.59], [2.544, 1.094, 14.118], [2.196, 4.04, 19.929], [4.926, 0.687, 19.476], [3.922, 1.549, 24.016], [0.423, 2.99, 22.49], [9.363, 4.91, 19.876], [2.01, -0.121, 19.912], [2.17, 4.401, 22.008], [0.535, 8.329, 20.407], [3.924, 8.239, 22.488], [2.173, 1.874, 22.199], [5.672, 7.126, 22.205], [2.17, 9.65, 22.003], [2.151, 7.258, 19.532], [5.696, 9.411, 19.766], [0.42, 9.609, 23.956], [0.423, 6.801, 24.016], [6.832, 2.044, 17.811], [0.968, 8.865, 15.063], [0.423, 8.238, 22.486], [7.564, 2.801, 20.392], [7.422, 2.994, 22.493], [10.012, 10.039, 16.271], [7.424, 6.803, 24.019], [3.923, 2.99, 22.49], [7.581, 5.66, 20.28], [5.763, 2.553, 19.509], [0.424, 1.55, 24.015], [9.171, 5.655, 23.594], [5.675, 1.877, 22.204], [6.104, 9.695, 17.482], [9.19, 9.115, 19.739], [5.673, 5.654, 23.594], [9.172, 1.878, 22.202], [0.421, 4.359, 23.962], [2.149, 1.719, 18.947], [5.553, 1.004, 16.483], [3.599, 0.395, 17.064], [2.172, 7.124, 22.201], [10.133, 0.676, 13.965], [7.422, 8.244, 22.49], [1.64, 4.829, 11.097], [10.526, 0.313, 19.879], [1.934, 5.264, 16.42], [8.103, 0.758, 13.857], [6.367, 8.065, 14.995], [1.268, 0.733, 16.242], [5.607, 8.014, 16.8], [0.786, 7.089, 10.194], [7.89, 0.176, 19.616], [8.348, 2.724, 16.522], [8.764, 6.062, 16.713], [3.984, 0.212, 13.084], [7.939, 4.488, 16.043], [4.383, 6.577, 12.672], [0.872, 1.963, 14.356], [3.487, 5.786, 20.031], [0.176, 5.454, 16.056], [7.034, 6.679, 17.034], [9.082, 3.565, 18.315], [2.069, 9.144, 18.509], [4.788, 0.069, 14.841], [2.622, 2.118, 17.14], [3.882, 8.265, 16.222], [9.38, 6.363, 18.425], [9.34, 1.149, 17.386]]}, "run_times": ["melt and quench of 2 cells with the learned potential PET-MAD, 64 runs (169 atoms): 3,470 to 7,090 s each on 4 vCPUs (AMD EPYC, Intel Xeon).", "r²SCAN relaxation, 128 runs (169 atoms): 114 to 1,054 s each on 16 vCPUs (AMD EPYC, Intel Xeon).", "HSE06 single point, 4 runs (169 atoms): 475 to 845 s each on 16 vCPUs (AMD EPYC, Intel Xeon)."]}